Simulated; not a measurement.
{"formula": "La2RhGa2", "space_group": "C2/m", "property": "plasma frequency and Fermi velocity", "method": {"name": "r²SCAN", "program": "The DFT code and BoltzTraP2 26.3.1", "known_error": "In our tests on 28 metals, its plasma frequencies missed the measured ones by 13% in the median and were mostly too high, most of all in the magnets Fe and FeSn, at 1.7 and 2.6 times the measured."}, "notes": ["BoltzTraP2 interpolated the bands from 5728 irreducible k-points. The sums over the Fermi surface are at 300 K, without spin–orbit coupling. The plasma frequency is Drude's, unscreened. All electrons are taken to have one mean free path λ, which isn't calculated. Correlations that make electrons heavier are left out."], "values": {"plasma_frequency_eV": 2.39, "rms_fermi_velocity_1e5_m_per_s": 2.5, "resistivity_times_mean_free_path_1e-16_ohm_m2": 23.2, "lowest_plasma_frequency_eV": 2.01, "highest_plasma_frequency_eV": 2.82, "resistivity_times_mean_free_path_along_best_axis_1e-16_ohm_m2": 18.2, "resistivity_times_mean_free_path_along_worst_axis_1e-16_ohm_m2": 30.9}, "structure": {"cell": {"a": 10.837, "b": 4.594, "c": 10.594, "beta": 117.21}, "sites": [["La", "4i", 0.0812, 0, 0.3835], ["La", "4i", 0.3255, 0, 0.8223], ["Rh", "4i", 0.3459, 0, 0.1166], ["Ga", "4i", 0.091, 0, 0.9409], ["Ga", "4i", 0.3805, 0, 0.3812]], "relaxed_in": "r²SCAN", "starting_structure": "a calculated one from the Alexandria database"}, "ground_state": {"method": "r²SCAN", "program": "dft", "energy_above_hull_meV_per_atom": 63, "magnetic_order": "none"}, "notes_on_the_results": {"notes": ["The plasma frequency is 2.82 eV at 11° from the normal to the bc plane, 2.27 along b and 2.01 at 11° from c, with a root mean square of 2.39. On their own k-mesh, these sums have 0.82 states per eV and atom at the Fermi level.", "The resistivity times λ is 18.2 × 10⁻¹⁶ Ω m² at 12° from the normal to the bc plane, 23.9 along b and 30.9 at 12° from c, with a harmonic mean of 23.2."]}, "run_times": {"this_property": ["r²SCAN single point with band energies, 13 runs (10 atoms, 240 k-points): from 17 s (bands at 116 k-points) to 74 s (bands at 1,432 k-points) on 16 vCPUs, summing to 9.7 min.", "BoltzTraP2, band interpolation and Boltzmann transport, 4 runs (10 atoms): from 3 s (7 bands, 257 irreducible k-points) to 15 s (7 bands, 1,876 irreducible k-points) on 4 vCPUs (Intel Xeon), summing to 25 s.", "BoltzTraP2, band interpolation and Boltzmann transport (10 atoms, 7 bands, 5,728 irreducible k-points): 81 s on 32 vCPUs (Intel Xeon).", "Together these used 3.3 vCPU-hours."]}}